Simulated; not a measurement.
{"formula": "CaScAgIn", "space_group": "F-43m", "property": "plasma frequency and Fermi velocity", "method": {"name": "r²SCAN", "program": "The DFT code and BoltzTraP2 26.3.1", "known_error": "In our tests on 28 metals, its plasma frequencies missed the measured ones by 13% in the median and were mostly too high, most of all in the magnets Fe and FeSn, at 1.7 and 2.6 times the measured."}, "notes": ["BoltzTraP2 interpolated the bands from 195 irreducible k-points. The sums over the Fermi surface are at 300 K, without spin–orbit coupling. The plasma frequency is Drude's, unscreened. All electrons are taken to have one mean free path λ, which isn't calculated. Correlations that make electrons heavier are left out."], "values": {"plasma_frequency_eV": 4.49, "rms_fermi_velocity_1e5_m_per_s": 5.71, "resistivity_times_mean_free_path_1e-16_ohm_m2": 14.5}, "structure": {"cell": {"a": 7.233}, "sites": [["Ca", "4a", 0, 0, 0], ["Sc", "4b", 0.5, 0.5, 0.5], ["Ag", "4c", 0.25, 0.25, 0.25], ["In", "4d", 0.75, 0.75, 0.75]], "relaxed_in": "r²SCAN", "starting_structure": "a calculated one from the Alexandria database"}, "ground_state": {"method": "r²SCAN", "program": "dft", "energy_above_hull_meV_per_atom": 61, "magnetic_order": "none"}, "notes_on_the_results": {"notes": ["On their own k-mesh, these sums have 0.56 states per eV and atom at the Fermi level."]}, "run_times": {"this_property": ["r²SCAN single point with band energies, 5 runs (4 atoms, 8×8×8 k-mesh): from 8 s (bands at 35 k-points) to 17 s (bands at 320 k-points) on 4 vCPUs (AMD EPYC), summing to 63 s.", "BoltzTraP2, band interpolation and Boltzmann transport, 3 runs (4 atoms, 4 bands): from 9 s (35 irreducible k-points) to 12 s (195 irreducible k-points) on 4 vCPUs (AMD EPYC), summing to 31 s.", "Together these used 6.3 vCPU-minutes."]}}